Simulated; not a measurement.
{"formula": "Rb2Cu2HfSe4", "space_group": "C2/m", "property": "Bader charges", "method": {"name": "r²SCAN+rVV10, with Bader's analysis of the density", "program": "our DFT code", "known_error": "In our tests on over 100 crystals, our DFT code's and VASP's mean charges of an element differed by 0.01 e in the median, and by about 0.3 e at most, in perchlorates, where our DFT code's match a calculation with all the electrons."}, "notes": ["Sites are numbered by element in the order of the structure's list, and are given only where an element's atoms differ by 0.05 e or more.", "A Bader charge is not an oxidation state: in a salt it's usually smaller, and in an alloy it also counts how the atoms share the space.", "Our own script averages the atoms' charges, and gives any maximum of the density on a bond between two like atoms of a non-metal or metalloid to those atoms.", "The values leave out spin–orbit coupling.", "The remaining notes are on the crystal's structure and ground state.", "r²SCAN+rVV10 puts Cu's and Ag's filled d levels too high, so such a compound's gap is typically 0.6 to 1.1 eV too narrow, and can close."], "structure": {"cell": {"a": 14.503, "b": 3.939, "c": 7.964, "beta": 108.54}, "sites": [["Rb", "4i", 0.1356, 0, 0.5626], ["Cu", "4i", 0.3161, 0, 0.0136], ["Hf", "2a", 0, 0, 0], ["Se", "4i", 0.1923, 0, 0.1745], ["Se", "4i", 0.4814, 0, 0.2209]], "relaxed_in": "r²SCAN+rVV10", "starting_structure": "a calculated one from the Alexandria database"}, "values": {"mean_charges_e": {"Rb": 0.78, "Cu": 0.36, "Hf": 2.1, "Se": -1.09}, "charges_of_unlike_sites_e": {"Se1": -1.02, "Se2": -1.16}, "mean_basin_volumes_Å3": {"Rb": 26.2, "Cu": 13.7, "Hf": 13.4, "Se": 30.6}}, "ground_state": {"method": "r²SCAN+rVV10", "program": "our DFT code", "energy_above_hull_meV_per_atom": 0, "magnetic_order": "none"}, "run_times": {"this_property": ["Our DFT code, r²SCAN+rVV10 single point with Bader charges (9 atoms, 480 k-points): 12 s on 16 vCPUs (AMD EPYC)."]}}